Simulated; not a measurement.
{"formula": "BaSrS2", "space_group": "R-3m", "property": "spin–orbit splittings at the band edges", "method": {"name": "r²SCAN with spin–orbit coupling", "program": "dft", "known_error": "In our tests on 11 semiconductors with no atom heavier than tellurium, r²SCAN's split-off energies were typically 5% under the measured ones (in Carrier and Wei, arXiv:cond-mat/0403409), while its gaps are usually too narrow, and its spin splittings have had only one test against measurement (Sakano et al., arXiv:1205.3005)."}, "notes": ["The bands, and so the gap, were made self-consistent with spin–orbit coupling, with no atom moved.", "The crystal has an inversion, which with time reversal keeps every level twofold, so no band's spins are split.", "Coordinates of k are in the reciprocal axes of the conventional cell.", "The remaining notes are on the crystal's structure and ground state.", "The gap in r²SCAN+rVV10 is typically 20 to 30% too narrow, by our tests."], "values": {"r²SCAN_gap_without_the_coupling_eV": 2.64, "r²SCAN_gap_with_the_coupling_eV": 2.61, "valence_top_at": "Γ", "conduction_bottom_at": "zone-boundary point k = (0, 0.5, 1)", "valence_split_off_energy_eV": 0.12, "valence_spin_splitting_meV": 0, "valence_spin_splitting_coefficient_α_eV_Å": 0, "conduction_spin_splitting_meV": 0, "conduction_spin_splitting_coefficient_α_eV_Å": 0}, "structure": {"cell": {"a": 4.382, "c": 21.543}, "sites": [["Ba", "3a", 0, 0, 0], ["Sr", "3b", 0, 0, 0.5], ["S", "6c", 0, 0, 0.2453]], "relaxed_in": "r²SCAN+rVV10", "starting_structure": "a calculated one from the Alexandria database"}, "ground_state": {"method": "r²SCAN+rVV10", "program": "dft", "energy_above_hull_meV_per_atom": 13, "magnetic_order": "none"}, "notes_on_the_results": {"notes": ["Without the coupling, the valence edge at Γ has three levels within 22 meV. With it, the second pair of levels there lies 17 meV lower than the first, and the third 130 meV lower. That fits one threefold level which the crystal field has split, with a split-off energy of 120 meV, though the levels' orbitals weren't examined.", "Without the coupling, the conduction edge isn't a threefold level that lies clear of the other bands, so it gets no split-off energy."]}, "run_times": {"this_property": ["r²SCAN single point, 2 runs (4 atoms): 6 s (108 k-points) and 8 s (392 k-points) on 4 vCPUs (AMD EPYC).", "r²SCAN single point with band energies, 2 runs (4 atoms, 108 k-points): 6 s (bands at 8 k-points) and 8 s (bands at 68 k-points) on 4 vCPUs (AMD EPYC).", "r²SCAN+SOC single point with band energies (4 atoms, 108 k-points, with a search for the band edges over many further k-points): 8 s on 16 vCPUs (AMD EPYC).", "Together these used 4.0 vCPU-minutes."]}}